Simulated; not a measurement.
{"formula": "Ac2Cu2O5", "space_group": "C2/m", "property": "electric field gradients and quadrupole couplings", "method": {"name": "r²SCAN+U (U = 3 eV on Cu)", "program": "dft", "known_error": "In our tests on 74 crystals, none a known magnet or with a U, 83 quadrupole couplings lay typically 10% from the measured ones, but small ones can be far off, and in four salts with nearly degenerate d orbitals Fe's Mössbauer splittings were mostly 1.6 to 3 times too large."}, "notes": ["The gradients are for atoms at rest. Vzz is the tensor's principal value of largest size. A coupling is the size of eQVzz/h, for the isotope's tabulated quadrupole moment Q (Stone, IAEA, INDC(NDS)-0833, 2021). A site's number counts its element's sites in the structure's order.", "We haven't compared a gradient at Ac with measurement, so the known error doesn't cover it.", "The gradients are those of the magnetic state, whose order, uneven filling of the orbitals or slight distortion can give a site a gradient or an asymmetry that the structure's symmetry forbids. Where it makes a site's atoms differ, the largest is given. An NQR line leaves out the hyperfine field of that order, which would split it.", "The values leave out spin–orbit coupling.", "The remaining notes are on the crystal's structure and ground state.", "In our tests on ten oxides and oxychlorides of divalent Cu, the gap in r²SCAN with a U missed measured ones by 0.4 eV on average, and was from 1.0 too narrow to 0.4 too wide.", "r²SCAN+U can choose the wrong magnetic order, or give one to a crystal that really has none."], "caution": "The crystal's structure or ground state is in some doubt; see the notes after the results.", "structure": {"cell": {"a": 13.382, "b": 4.142, "c": 5.237, "beta": 107.88}, "sites": [["Cu", "4i", 0.0923, 0, 0.7843], ["Ac", "4i", 0.3802, 0, 0.6887], ["O", "2a", 0, 0, 0], ["O", "4i", 0.1813, 0, 0.5711], ["O", "4i", 0.4149, 0, 0.2183]], "relaxed_in": "r²SCAN+U (U = 3 eV on Cu)", "starting_structure": "a calculated one from the Alexandria database"}, "values": {"sites": {"Cu": {"Vzz_1e21_V_per_m2": 4.68, "asymmetry": 0.57, "Vzz_axis": "along b (towards a neighbouring O)", "isotope": "63Cu", "quadrupole_coupling_size_MHz": 24.9, "highest_NQR_line_MHz": 13.1}, "Ac": {"Vzz_1e21_V_per_m2": -25.0, "asymmetry": 0.32}, "O1": {"Vzz_1e21_V_per_m2": 10.9, "asymmetry": 0.47, "isotope": "17O", "quadrupole_coupling_size_MHz": 6.77, "highest_NQR_line_MHz": 1.95}, "O2": {"Vzz_1e21_V_per_m2": 7.19, "asymmetry": 0.48, "isotope": "17O", "quadrupole_coupling_size_MHz": 4.45, "highest_NQR_line_MHz": 1.28}, "O3": {"Vzz_1e21_V_per_m2": 12.0, "asymmetry": 0.29, "isotope": "17O", "quadrupole_coupling_size_MHz": 7.44, "highest_NQR_line_MHz": 2.2}}}, "ground_state": {"method": "r²SCAN+U", "program": "dft", "energy_above_hull_meV_per_atom": 44, "magnetic_order": "antiferromagnetic"}, "notes_on_the_results": {"notes": ["By Löwdin's projections, Cu's d orbitals hold 9.35 electrons, and dxy + dx²−y² − (dxz + dyz)/2 − dz² is +0.18, with z along the axis of Vzz. These counts move charge from anions to cations, so they compare only between sites with like neighbours, and to about 0.03 electron. A positive imbalance makes Vzz more positive, but uneven p orbitals, which aren't counted, often outweigh it.", "The remaining notes are on the crystal's structure and ground state.", "The electrons with a U may settle in several states, and this is the lowest that a search found in this cell."]}, "run_times": {"this_property": ["r²SCAN+U single point with electric field gradients (18 atoms, 140 k-points, spin-polarised): 37 s on 16 vCPUs (Intel Xeon).", "r²SCAN+U single point (18 atoms, 140 k-points, spin-polarised): 1.7 min on 16 vCPUs (Intel Xeon).", "Together these used 37 vCPU-minutes."]}}